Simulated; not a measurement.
{"formula": "Li2SrCaBi2", "space_group": "P-3m1", "property": "band gap", "method": {"name": "HSE06, without phonons or spin–orbit coupling, but for the values that name the coupling", "program": "dft", "known_error": "In our tests on 56 compounds of Tl, Pb or Bi, HSE06 without spin–orbit coupling missed the measured gap by 0.5 eV on average, and was usually too wide."}, "notes": ["The change that spin–orbit coupling makes to the gap is from HSE06 made self-consistent with it.", "The gap with the coupling is the one to compare with measurement.", "In our tests on 16 gaps under 4 eV, HSE06 with the coupling was 0.2 eV narrower than measured on average, and it can be 1 eV narrower in an ionic crystal."], "structure": {"cell": {"a": 4.838, "c": 8.058}, "sites": [["Li", "2d", "1/3", "2/3", 0.3076], ["Sr", "1a", 0, 0, 0], ["Ca", "1b", 0, 0, 0.5], ["Bi", "2d", "1/3", "2/3", 0.7346]], "relaxed_in": "r²SCAN+rVV10", "starting_structure": "a calculated one from the Alexandria database"}, "values": {"band_gap_eV": 0.77, "gap_type": "indirect", "valence_top_at": "Γ", "conduction_bottom_at": "M", "least_direct_gap_eV": 1.21, "least_direct_gap_at": "Γ", "band_gap_with_spin_orbit_eV": 0.22, "least_direct_gap_with_spin_orbit_eV": 0.69}, "ground_state": {"method": "r²SCAN+rVV10", "program": "dft", "energy_above_hull_meV_per_atom": 12, "band_gap_eV": 0.63, "band_gap_with_spin_orbit_eV": 0.13, "magnetic_order": "none"}, "run_times": {"this_property": ["HSE06 single point, 2 runs (6 atoms): 5 s (36 k-points) and 12 s (144 k-points) on 16 vCPUs (Intel Xeon).", "HSE06+SOC single point (6 atoms, 36 k-points): 37 s on 16 vCPUs (Intel Xeon).", "Together these used 14 vCPU-minutes."]}}